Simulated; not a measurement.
{"material": "NbB₂ on O-terminated diamond(001)", "family": "contacts to diamond", "design": {"semiconductor": "diamond", "face": "(001)", "contact": "NbB2", "termination": "O"}, "name": "NbB₂ on O-terminated diamond(001)", "semiconductor": "diamond", "semiconductor_face": "(001)", "contact": "NbB2", "contact_structure": "AlB₂ type", "contact_space_group": "P6/mmm", "spin": "none, so any magnetic order is left out", "terminating_element": "O", "segregated_element": null, "method": "Periodic cells of alternating semiconductor and contact, each with two interfaces and its own orientation of the contact, which takes the strain. The learned potential PET-MAD chose each cell's endings and arrangement. Our DFT code then relaxed all but the semiconductor's middle in r²SCAN (PAW, 480 eV). A barrier joins r²SCAN's Fermi level to the bulk's HSE06 band edges through the electrostatic potential in that middle, with spin–orbit coupling in the valence edge. It and the interface energy are means of the cell's two interfaces. The interface energy is against the bulk semiconductor and the strained contact, whose strain energy is the learned potential's, at the chemical potentials given, which are in the middle of any range that is left free, and against the pure element for any added atoms. That with no reservoir has each cell at the potentials that favour it least, of those that the two crystals allow. A relaxation has settled once its forces are under 0.12 eV/Å and the next step promises under 0.03 eV, or once they are under 0.35 eV/Å and two steps have gained under 0.03 eV.", "check_against_measurements": {"summary": "This method failed its comparison with measurements on such contacts. Against published hole barriers of 38 contacts on bare or terminated diamond, it was 0.62 eV off (root mean square), and 0.31 eV too high on average. The difference between two contacts or terminations was 0.66 eV off, which ties with the 0.67 eV of predicting none. Compounds and interface energies are unchecked. That comparison came before terminated faces were made to keep their order, and a rerun of most of those cases was no better. The calculated gap is 5.30 eV, against a measured 5.47 (as quoted by Baumann and Nemanich, Journal of Applied Physics 83, 2072, 1998). So these values are this method's, and aren't known to be a real contact's.", "properties": {}}, "notes": ["with one cell, the barrier is that of the arrangement found, and another search could give a different one", "the interface energy includes the added atoms' binding, against their own gas or crystal, so it can be negative", "every interface is clean and at 0 K; the search lets the outer 3 to 4 Å of each crystal mix, which for a reactive metal can take up most or all of the contact, as that may be only 11 Å thick", "the search is short and can miss the lowest arrangement, and the barriers have no image lowering or band bending", "the k-mesh is shifted to leave out the zone's centre, so states at a band's very edge aren't sampled; a negative barrier means that the Fermi level lies in the band, and its size is rough", "VASP supplied the band edges' small steps from the k-mesh to the true extrema, and the spin–orbit shift", "each face has one terminating atom for each of its outer atoms, and the search favoured arrangements that keep that layer on it under the contact"], "electron_barrier_eV": 3.58, "hole_barrier_eV": 1.72, "hse06_band_gap_eV": 5.3, "interface_energy_J_per_m2": -3.05, "interface_energy_with_no_reservoir_J_per_m2": -2.16, "values_are": "means over the cells", "cells_without_a_result": 0, "barrier_standard_error_eV": 0.52, "barrier_standard_error_is": "from the 0.52 eV by which such a contact's cells usually scatter", "chemical_potentials_against_the_elements_eV": {"C": 0.0, "Nb": -1.13, "B": -0.57}, "cells": [{"contact_face": "(10-10)", "contact_strains_percent": [2.7, -4.2], "area_angstrom2": 50.7, "formula": "C152B50Nb30O16", "electron_barrier_eV": 3.58, "hole_barrier_eV": 1.72, "interface_energy_J_per_m2": -3.05, "rough_electron_barriers_at_the_semiconductors_upper_and_lower_faces_from_the_field_in_its_middle_eV": [3.85, 3.3], "k_mesh": [4, 4, 1], "largest_force_eV_per_angstrom": 0.223, "relaxation_settled": true, "thickest_mixed_layer_angstrom": 0.0, "contact_atoms": 80, "contact_atoms_over_3.6_angstrom_from_the_semiconductors": 70, "structure_from_the_learned_potential": {"lattice_angstrom": [[5.035, 5.035, 0.0], [-5.035, 5.035, 0.0], [2.094, 0.553, 35.148]], "species": ["Nb", "Nb", "Nb", "Nb", "Nb", "B", "B", "B", "B", "B", "B", "B", "B", "B", "B", "Nb", "Nb", "Nb", "Nb", "Nb", "O", "O", "O", "O", "O", "O", "O", "O", "C", "C", "C", "C", "C", "C", "C", "C", "C", "C", "C", "C", "C", "C", "C", "C", "C", "C", "C", "C", "C", "C", "C", "C", "C", "C", "C", "C", "C", "C", "C", "C", "C", "C", "C", "C", "C", "C", "C", "C", "C", "C", "C", "C", "C", "C", "C", "C", "C", "C", "C", "C", "C", "C", "C", "C", "C", "C", "C", "C", "C", "C", "C", "C", "C", "C", "C", "C", "C", "C", "C", "C", "C", "C", "C", "C", "C", "C", "C", "C", "C", "C", "C", "C", "C", "C", "C", "C", "C", "C", "C", "C", "C", "C", "C", "C", "C", "C", "C", "C", "C", "C", "C", "C", "C", "C", "C", "C", "C", "C", "C", "C", "C", "C", "C", "C", "C", "C", "C", "C", "C", "C", "C", "C", "C", "C", "C", "C", "C", "C", "C", "C", "C", "C", "C", "C", "C", "C", "C", "C", "C", "C", "C", "C", "C", "C", "C", "C", "C", "C", "C", "C", "O", "O", "O", "O", "O", "O", "O", "O", "Nb", "Nb", "Nb", "Nb", "Nb", "B", "B", "B", "B", "B", "B", "B", "B", "B", "B", "Nb", "Nb", "Nb", "Nb", "Nb", "B", "B", "B", "B", "B", "B", "B", "B", "B", "B", "Nb", "Nb", "Nb", "Nb", "Nb", "B", "B", "B", "B", "B", "B", "B", "B", "B", "B", "Nb", "Nb", "Nb", "Nb", "Nb", "B", "B", "B", "B", "B", "B", "B", "B", "B", "B"], "cartesian_positions_angstrom": [[-2.606, 5.482, -12.663], [0.423, 4.482, -12.656], [1.425, 7.492, -12.641], [-0.581, 1.45, -12.635], [3.445, 3.477, -12.623], [2.422, 5.491, -11.741], [-1.596, 3.476, -11.731], [0.428, 9.504, -11.704], [-0.589, 6.491, -11.698], [1.428, 2.461, -11.688], [-1.09, 4.98, -10.871], [2.994, 7.003, -10.859], [0.91, 0.976, -10.84], [1.929, 3.949, -10.839], [-0.108, 7.978, -10.803], [-3.114, 3.994, -9.926], [3.902, 4.986, -9.913], [-2.083, 6.866, -9.897], [-0.121, 3.092, -9.892], [1.044, 5.973, -9.892], [1.803, 7.563, -8.459], [2.5, 5.114, -8.403], [0.022, 4.988, -8.385], [0.091, 9.904, -8.371], [-2.474, 5.138, -8.364], [-0.851, 2.454, -8.103], [-1.549, 7.599, -8.071], [1.304, 2.518, -7.894], [0.077, 2.492, -7.14], [2.503, 2.536, -7.131], [2.102, 5.04, -7.083], [0.44, 5.004, -7.082], [-4.596, 5.007, -7.071], [-2.937, 5.064, -7.064], [1.914, 7.562, -7.043], [0.434, 7.543, -6.761], [-2.612, 3.783, -6.268], [0.045, 1.243, -6.254], [2.412, 6.29, -6.264], [0.053, 3.766, -6.255], [2.483, 3.784, -6.247], [-2.562, 6.3, -6.234], [0.034, 6.27, -6.221], [0.055, 8.81, -6.193], [3.758, 6.289, -5.426], [-1.267, 3.772, -5.429], [-1.265, 6.27, -5.395], [3.777, 3.8, -5.392], [1.261, 3.745, -5.306], [1.258, 1.289, -5.299], [1.261, 6.273, -5.252], [-3.762, 3.801, -5.243], [-1.262, 2.515, -4.502], [-1.266, 5.026, -4.49], [3.768, 5.043, -4.481], [-1.259, 7.55, -4.484], [1.256, 2.518, -4.424], [-3.774, 5.056, -4.412], [1.26, 5.015, -4.418], [1.267, 7.552, -4.404], [0.0, 0.0, -3.561], [0.0, 2.518, -3.561], [-2.518, 2.518, -3.561], [-2.518, 5.036, -3.561], [2.518, 2.518, -3.561], [2.518, 5.036, -3.561], [0.0, 5.036, -3.561], [0.0, 7.553, -3.561], [0.0, 1.259, -2.67], [0.0, 3.777, -2.67], [-2.518, 3.777, -2.67], [-2.518, 6.294, -2.67], [2.518, 3.777, -2.67], [2.518, 6.294, -2.67], [0.0, 6.294, -2.67], [0.0, 8.812, -2.67], [-3.777, 3.777, -1.78], [1.259, 1.259, -1.78], [-1.259, 1.259, -1.78], [-1.259, 3.777, -1.78], [-1.259, 6.294, -1.78], [3.777, 3.777, -1.78], [1.259, 3.777, -1.78], [1.259, 6.294, -1.78], [-3.777, 5.036, -0.89], [1.259, 2.518, -0.89], [-1.259, 2.518, -0.89], [-1.259, 5.036, -0.89], [-1.259, 7.553, -0.89], [3.777, 5.036, -0.89], [1.259, 5.036, -0.89], [1.259, 7.553, -0.89], [-2.518, 2.518, 0.0], [-2.518, 5.036, 0.0], [0.0, 0.0, 0.0], [0.0, 2.518, 0.0], [0.0, 5.036, 0.0], [0.0, 7.553, 0.0], [2.518, 2.518, 0.0], [2.518, 5.036, 0.0], [-2.518, 3.777, 0.89], [-2.518, 6.294, 0.89], [0.0, 1.259, 0.89], [0.0, 3.777, 0.89], [0.0, 6.294, 0.89], [0.0, 8.812, 0.89], [2.518, 3.777, 0.89], [2.518, 6.294, 0.89], [-1.259, 1.259, 1.78], [-1.259, 3.777, 1.78], [-3.777, 3.777, 1.78], [1.259, 1.259, 1.78], [1.259, 3.777, 1.78], [1.259, 6.294, 1.78], [-1.259, 6.294, 1.78], [3.777, 3.777, 1.78], [-1.259, 2.518, 2.67], [-1.259, 5.036, 2.67], [-3.777, 5.036, 2.67], [1.259, 2.518, 2.67], [1.259, 5.036, 2.67], [1.259, 7.553, 2.67], [-1.259, 7.553, 2.67], [3.777, 5.036, 2.67], [0.0, 0.0, 3.561], [0.0, 2.518, 3.561], [-2.518, 2.518, 3.561], [-2.518, 5.036, 3.561], [2.518, 2.518, 3.561], [2.518, 5.036, 3.561], [0.0, 5.036, 3.561], [0.0, 7.553, 3.561], [-2.516, 3.763, 4.452], [-0.003, 3.76, 4.449], [-2.517, 6.306, 4.448], [-0.002, 6.311, 4.446], [0.0, 1.272, 4.449], [0.002, 8.8, 4.446], [2.515, 3.762, 4.449], [2.522, 6.31, 4.449], [-1.255, 6.306, 5.337], [1.256, 8.794, 5.336], [-1.257, 1.272, 5.337], [-1.257, 3.755, 5.341], [-1.26, 8.799, 5.337], [1.256, 3.764, 5.338], [1.26, 1.275, 5.34], [1.26, 6.309, 5.336], [-3.778, 5.031, 6.177], [-1.255, 5.031, 6.174], [3.774, 5.039, 6.182], [1.262, 5.034, 6.185], [-1.258, 7.55, 6.276], [1.258, 7.556, 6.281], [-1.262, 2.506, 6.279], [1.257, 2.528, 6.281], [-2.513, 5.031, 7.023], [5.028, 5.038, 7.039], [0.006, 5.027, 7.044], [2.518, 5.033, 7.051], [-0.004, 2.513, 7.203], [2.521, 2.512, 7.203], [2.517, 7.554, 7.205], [-0.002, 7.548, 7.203], [-2.534, 6.204, 7.996], [-2.498, 3.863, 8.0], [-0.006, 6.206, 8.016], [0.002, 8.895, 8.015], [0.014, 3.842, 8.029], [-0.018, 1.182, 8.026], [2.492, 6.211, 8.028], [2.539, 3.855, 8.028], [-1.291, 5.918, 8.781], [-3.746, 4.147, 8.781], [3.739, 5.928, 8.837], [1.295, 4.135, 8.836], [-3.802, 5.787, 8.836], [-1.231, 4.28, 8.843], [3.813, 4.274, 8.884], [1.22, 5.788, 8.883], [1.387, 8.568, 10.006], [-1.404, 6.53, 10.009], [1.445, 3.623, 10.133], [3.583, 6.444, 10.132], [-3.948, 5.993, 10.18], [-1.08, 4.073, 10.188], [3.913, 4.008, 10.234], [1.122, 6.055, 10.234], [2.515, 5.03, 11.531], [0.479, 9.108, 11.654], [-0.484, 5.985, 11.651], [1.543, 2.116, 11.67], [-1.547, 2.905, 11.67], [-2.521, 5.028, 12.621], [1.496, 7.056, 12.629], [-1.505, 8.036, 12.631], [-0.49, 0.992, 12.653], [0.483, 4.026, 12.654], [-3.018, 3.514, 13.48], [-2.026, 6.541, 13.481], [-0.005, 2.51, 13.481], [4.001, 4.524, 13.497], [1.024, 5.531, 13.498], [-0.004, 7.548, 14.407], [-1.007, 4.533, 14.408], [-4.035, 5.526, 14.409], [3.016, 6.529, 14.424], [2.013, 3.529, 14.426], [1.002, 5.536, 15.316], [-3.024, 3.518, 15.311], [4.025, 4.522, 15.316], [-2.02, 6.54, 15.311], [-0.005, 2.511, 15.313], [1.504, 7.044, 16.224], [-2.522, 5.029, 16.222], [-0.508, 1.0, 16.225], [-1.514, 8.05, 16.224], [0.498, 4.023, 16.225], [0.502, 9.059, 17.11], [1.509, 2.011, 17.106], [-1.514, 3.016, 17.106], [2.515, 5.032, 17.106], [-0.508, 6.039, 17.111], [1.507, 7.044, 18.012], [-2.522, 5.03, 18.011], [-0.507, 1.002, 18.013], [-1.514, 8.052, 18.011], [0.499, 4.023, 18.012], [-3.025, 3.518, 18.913], [-2.019, 6.54, 18.911], [-0.005, 2.512, 18.912], [4.024, 4.527, 18.912], [1.003, 5.533, 18.909], [-4.029, 5.535, 19.811], [2.013, 3.52, 19.808], [-1.011, 4.528, 19.812], [3.018, 6.544, 19.811], [-0.003, 7.551, 19.81], [-3.026, 3.519, 20.705], [-2.019, 6.542, 20.7], [-0.005, 2.514, 20.7], [4.026, 4.526, 20.703], [1.004, 5.535, 20.697], [-2.522, 5.025, 21.614], [-1.513, 8.053, 21.617], [0.5, 4.021, 21.605], [-0.508, 1.003, 21.604], [1.503, 7.047, 21.616]]}, "structure_relaxed_in_r2scan": {"lattice_angstrom": [[5.035, 5.035, 0.0], [-5.035, 5.035, 0.0], [2.097, 0.544, 35.218]], "species": ["Nb", "Nb", "Nb", "Nb", "Nb", "B", "B", "B", "B", "B", "B", "B", "B", "B", "B", "Nb", "Nb", "Nb", "Nb", "Nb", "O", "O", "O", "O", "O", "O", "O", "O", "C", "C", "C", "C", "C", "C", "C", "C", "C", "C", "C", "C", "C", "C", "C", "C", "C", "C", "C", "C", "C", "C", "C", "C", "C", "C", "C", "C", "C", "C", "C", "C", "C", "C", "C", "C", "C", "C", "C", "C", "C", "C", "C", "C", "C", "C", "C", "C", "C", "C", "C", "C", "C", "C", "C", "C", "C", "C", "C", "C", "C", "C", "C", "C", "C", "C", "C", "C", "C", "C", "C", "C", "C", "C", "C", "C", "C", "C", "C", "C", "C", "C", "C", "C", "C", "C", "C", "C", "C", "C", "C", "C", "C", "C", "C", "C", "C", "C", "C", "C", "C", "C", "C", "C", "C", "C", "C", "C", "C", "C", "C", "C", "C", "C", "C", "C", "C", "C", "C", "C", "C", "C", "C", "C", "C", "C", "C", "C", "C", "C", "C", "C", "C", "C", "C", "C", "C", "C", "C", "C", "C", "C", "C", "C", "C", "C", "C", "C", "C", "C", "C", "C", "O", "O", "O", "O", "O", "O", "O", "O", "Nb", "Nb", "Nb", "Nb", "Nb", "B", "B", "B", "B", "B", "B", "B", "B", "B", "B", "Nb", "Nb", "Nb", "Nb", "Nb", "B", "B", "B", "B", "B", "B", "B", "B", "B", "B", "Nb", "Nb", "Nb", "Nb", "Nb", "B", "B", "B", "B", "B", "B", "B", "B", "B", "B", "Nb", "Nb", "Nb", "Nb", "Nb", "B", "B", "B", "B", "B", "B", "B", "B", "B", "B"], "cartesian_positions_angstrom": [[-2.607, 5.493, -12.686], [0.421, 4.494, -12.672], [1.418, 7.506, -12.662], [-0.578, 1.468, -12.664], [3.437, 3.493, -12.662], [2.425, 5.501, -11.75], [-1.584, 3.487, -11.74], [0.42, 9.525, -11.704], [-0.598, 6.51, -11.71], [1.424, 2.476, -11.683], [-1.09, 4.995, -10.881], [2.987, 7.022, -10.872], [0.91, 0.99, -10.854], [1.935, 3.961, -10.856], [-0.106, 8.006, -10.827], [-3.106, 3.997, -9.931], [3.898, 5.013, -9.914], [-2.086, 6.878, -9.903], [-0.108, 3.118, -9.887], [1.041, 6.0, -9.887], [1.785, 7.564, -8.461], [2.485, 5.115, -8.403], [0.028, 4.973, -8.387], [0.105, 9.889, -8.376], [-2.479, 5.16, -8.371], [-0.872, 2.451, -8.09], [-1.527, 7.62, -8.052], [1.302, 2.522, -7.918], [0.07, 2.493, -7.144], [2.509, 2.541, -7.134], [2.098, 5.045, -7.086], [0.438, 5.007, -7.088], [-4.595, 5.013, -7.082], [-2.933, 5.067, -7.077], [1.911, 7.561, -7.055], [0.428, 7.549, -6.785], [-2.603, 3.789, -6.277], [0.046, 1.249, -6.26], [2.416, 6.295, -6.267], [0.05, 3.765, -6.258], [2.488, 3.789, -6.25], [-2.559, 6.303, -6.244], [0.044, 6.272, -6.214], [0.06, 8.822, -6.193], [3.759, 6.29, -5.431], [-1.268, 3.774, -5.426], [-1.266, 6.276, -5.394], [3.78, 3.8, -5.393], [1.261, 3.745, -5.306], [1.258, 1.29, -5.302], [1.267, 6.276, -5.251], [-3.756, 3.797, -5.249], [-1.263, 2.513, -4.502], [-1.266, 5.028, -4.487], [3.769, 5.043, -4.485], [-1.26, 7.555, -4.484], [1.258, 2.519, -4.423], [-3.773, 5.054, -4.416], [1.26, 5.016, -4.42], [1.266, 7.555, -4.403], [0.0, 0.0, -3.561], [0.0, 2.518, -3.561], [-2.518, 2.518, -3.561], [-2.518, 5.036, -3.561], [2.518, 2.518, -3.561], [2.518, 5.036, -3.561], [0.0, 5.036, -3.561], [0.0, 7.553, -3.561], [0.0, 1.259, -2.67], [0.0, 3.777, -2.67], [-2.518, 3.777, -2.67], [-2.518, 6.294, -2.67], [2.518, 3.777, -2.67], [2.518, 6.294, -2.67], [0.0, 6.294, -2.67], [0.0, 8.812, -2.67], [-3.777, 3.777, -1.78], [1.259, 1.259, -1.78], [-1.259, 1.259, -1.78], [-1.259, 3.777, -1.78], [-1.259, 6.294, -1.78], [3.777, 3.777, -1.78], [1.259, 3.777, -1.78], [1.259, 6.294, -1.78], [-3.777, 5.036, -0.89], [1.259, 2.518, -0.89], [-1.259, 2.518, -0.89], [-1.259, 5.036, -0.89], [-1.259, 7.553, -0.89], [3.777, 5.036, -0.89], [1.259, 5.036, -0.89], [1.259, 7.553, -0.89], [-2.518, 2.518, 0.0], [-2.518, 5.036, 0.0], [0.0, 0.0, 0.0], [0.0, 2.518, 0.0], [0.0, 5.036, 0.0], [0.0, 7.553, 0.0], [2.518, 2.518, 0.0], [2.518, 5.036, 0.0], [-2.518, 3.777, 0.89], [-2.518, 6.294, 0.89], [0.0, 1.259, 0.89], [0.0, 3.777, 0.89], [0.0, 6.294, 0.89], [0.0, 8.812, 0.89], [2.518, 3.777, 0.89], [2.518, 6.294, 0.89], [-1.259, 1.259, 1.78], [-1.259, 3.777, 1.78], [-3.777, 3.777, 1.78], [1.259, 1.259, 1.78], [1.259, 3.777, 1.78], [1.259, 6.294, 1.78], [-1.259, 6.294, 1.78], [3.777, 3.777, 1.78], [-1.259, 2.518, 2.67], [-1.259, 5.036, 2.67], [-3.777, 5.036, 2.67], [1.259, 2.518, 2.67], [1.259, 5.036, 2.67], [1.259, 7.553, 2.67], [-1.259, 7.553, 2.67], [3.777, 5.036, 2.67], [0.0, 0.0, 3.561], [0.0, 2.518, 3.561], [-2.518, 2.518, 3.561], [-2.518, 5.036, 3.561], [2.518, 2.518, 3.561], [2.518, 5.036, 3.561], [0.0, 5.036, 3.561], [0.0, 7.553, 3.561], [-2.518, 3.764, 4.451], [0.001, 3.764, 4.451], [-2.516, 6.307, 4.451], [0.003, 6.307, 4.451], [-0.001, 1.271, 4.451], [-0.007, 8.8, 4.451], [2.516, 3.763, 4.451], [2.517, 6.308, 4.451], [-1.254, 6.307, 5.339], [1.254, 8.801, 5.335], [-1.26, 1.271, 5.341], [-1.258, 3.762, 5.341], [-1.264, 8.795, 5.345], [1.259, 3.765, 5.343], [1.259, 1.273, 5.339], [1.261, 6.313, 5.345], [-3.781, 5.035, 6.178], [-1.255, 5.036, 6.179], [3.774, 5.036, 6.184], [1.26, 5.037, 6.183], [-1.261, 7.545, 6.287], [1.263, 7.565, 6.285], [-1.256, 2.512, 6.284], [1.257, 2.523, 6.283], [-2.518, 5.036, 7.026], [5.028, 5.038, 7.038], [0.008, 5.035, 7.04], [2.517, 5.037, 7.044], [0.0, 2.518, 7.214], [2.514, 2.522, 7.209], [2.522, 7.55, 7.21], [0.001, 7.555, 7.208], [-2.54, 6.216, 8.004], [-2.496, 3.856, 8.006], [-0.009, 6.217, 8.021], [0.006, 8.893, 8.019], [0.01, 3.853, 8.028], [-0.01, 1.183, 8.028], [2.495, 6.214, 8.033], [2.54, 3.858, 8.031], [-1.296, 5.926, 8.789], [-3.742, 4.145, 8.788], [3.744, 5.932, 8.838], [1.292, 4.141, 8.838], [-3.806, 5.783, 8.85], [-1.229, 4.289, 8.851], [3.814, 4.282, 8.88], [1.22, 5.791, 8.881], [1.408, 8.56, 10.01], [-1.406, 6.55, 10.01], [1.437, 3.629, 10.127], [3.598, 6.443, 10.127], [-3.976, 5.969, 10.193], [-1.06, 4.105, 10.195], [3.896, 4.007, 10.226], [1.14, 6.066, 10.227], [2.52, 5.038, 11.57], [0.459, 9.155, 11.628], [-0.464, 5.951, 11.628], [1.545, 2.136, 11.657], [-1.547, 2.898, 11.657], [-2.521, 5.037, 12.631], [1.477, 7.06, 12.636], [-1.482, 8.049, 12.637], [-0.501, 1.011, 12.658], [0.499, 4.024, 12.656], [-3.028, 3.525, 13.471], [-2.007, 6.546, 13.473], [-0.003, 2.519, 13.502], [4.017, 4.533, 13.506], [1.015, 5.54, 13.504], [0.001, 7.554, 14.442], [-1.004, 4.527, 14.42], [-4.034, 5.546, 14.424], [3.014, 6.544, 14.439], [2.015, 3.53, 14.438], [1.008, 5.54, 15.327], [-3.025, 3.527, 15.322], [4.024, 4.533, 15.328], [-2.014, 6.545, 15.323], [0.0, 2.518, 15.322], [1.509, 7.055, 16.242], [-2.516, 5.037, 16.237], [-0.507, 1.009, 16.241], [-1.51, 8.052, 16.24], [0.5, 4.028, 16.241], [0.503, 9.06, 17.138], [1.502, 2.018, 17.136], [-1.508, 3.019, 17.136], [2.514, 5.035, 17.123], [-0.496, 6.046, 17.135], [1.515, 7.053, 18.035], [-2.519, 5.037, 18.034], [-0.505, 1.007, 18.04], [-1.514, 8.055, 18.033], [0.498, 4.032, 18.04], [-3.02, 3.527, 18.948], [-2.017, 6.546, 18.947], [-0.0, 2.518, 18.947], [4.03, 4.533, 18.95], [1.004, 5.544, 18.95], [-4.028, 5.543, 19.856], [2.01, 3.529, 19.854], [-1.008, 4.53, 19.863], [3.02, 6.549, 19.866], [0.006, 7.556, 19.852], [-3.024, 3.528, 20.751], [-2.013, 6.547, 20.748], [-0.0, 2.516, 20.747], [4.027, 4.532, 20.752], [1.008, 5.541, 20.748], [-2.523, 5.035, 21.663], [-1.51, 8.058, 21.657], [0.507, 4.03, 21.655], [-0.501, 1.007, 21.654], [1.508, 7.05, 21.663]]}}], "notes_on_the_results": {"notes": ["the search could add or remove atoms at the chemical potentials given, as if from a reservoir, and the interface energy includes what that gained; had the two crystals been their only source, with pure elements left over, the same cells would give −2.16 J/m², or less if those elements reacted in turn"]}, "run_times": ["structure search with the learned potential PET-MAD, 2 runs (212 to 248 atoms): 1,543 to 1,723 s each on 16 vCPUs (AMD EPYC, Intel Xeon).", "r²SCAN relaxation in our DFT code (248 atoms): 397 s on 16 vCPUs (Intel Xeon).", "r²SCAN single point in our DFT code (248 atoms): 456 s on 16 vCPUs (AMD EPYC)."]}